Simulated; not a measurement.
{"property": "XPS core-level shifts at a defect", "host": "monoclinic HfO₂", "formula": "HfO2", "space_group": "P2_1/c", "defect": "S on a site of O next to Y on a site of Hf", "symbol": "S_O–Y_Hf(+1)", "charge": 1, "series": ["Core-level shifts of S in monoclinic HfO₂", "Core-level shifts of Y in monoclinic HfO₂", "Core-level shifts of the host's atoms around a guest on a site of O next to Y on a site of Hf in monoclinic HfO₂"], "method": "Every value is calculated by DFT, and not measured, in the plane-wave PAW program VASP 6.6.1. The cell has 144 sites, on a lattice from r²SCAN in our DFT code, with one mean-value k-point, a cutoff of 410 eV and the PAW files Hf_sv_GW, O, S_GW and Y_sv. The start is the lowest state of this charge in an earlier search of many sites, shapes and spins, in r²SCAN and HSE06. Its relaxation is in the meta-GGA r²SCAN, as a closed shell. That state's bonds, charges and core levels are used to choose at most three atoms, within 5.5 Å of the defect. On that structure, r²SCAN, the screened hybrid HSE06 and the GGA PBEsol give each one's binding energy as the difference of two total energies (ΔSCF), without and with a whole core hole. Its electron leaves the cell, the valence electrons relax, and the atoms and the other core electrons are held. The hole has no spin, and there is no spin–orbit coupling. Such an energy holds a constant of the PAW file, so only its shift is given, from a reference in the same supercell. Our own code aligns each cell with the perfect one by its far atoms' core levels, and takes out the potential of a charged defect's images, as Kumagai and Oba's point charges (Phys. Rev. B 89, 195205) in the crystal's calculated static permittivity. Bader charges are from critic2, with the smooth valence density summed in the whole density's basins, so they can differ from all-electron ones. The warm-ups start from neutral atoms' density, which in a charged cell draws a harmless warning from VASP's mixer (BRMIX).", "definitions": "A positive shift is to a higher binding energy. It's that between two peaks of one sample, with one Fermi level, in the limit of few defects. A defect that moves the Fermi level also moves all the peaks together, which isn't counted. A charged defect's own potential is counted, with no screening by free carriers or by a nearby defect of the other sign. The initial-state part is from the Kohn–Sham core level in the ground state, and the screening part is the rest, which is negative where the electrons screen the hole better than at the reference. The final state is the one that an SCF with a closed shell reached, and there are no satellites, widths or intensities. Few atoms lie beside a dilute defect, so a shift doesn't show that its peak could be seen. A small v is a vacancy.", "lab_check": "This method missed its lab check, whose mark was a mean miss of 25%. On 36 shifts of a host's atom with one or two known bonds changed, r²SCAN's mean miss was 0.63 eV, or 56% of the measured shifts' mean size (59% in HSE06 and 52% in PBEsol). Of the 34 that were measured at 0.3 eV or more, it gave 33 the right sign and 1 almost no shift, but it gave the smaller shift of Si–H in silicon the wrong sign. All are lines of O, C, Si, Ge or As, so no metal's line was checked, and none was measured at a lone defect in a bulk crystal. They are of the same bond at a surface, at an interface or in a film, where its strain, screening and charge differ. Our shift was too large in 13 of the 14 where our defect was charged (mostly O–H), and too small in 15 of the 22 where it was neutral. On 6 shifts between two forms of a guest, mostly in heavily doped or implanted samples, r²SCAN's mean miss was 2.55 eV (89%), with every sign right. Most of that miss is from two shifts in SiO₂ between forms of opposite charge, which it made about 2.5 times too large.", "known_error": "In our tests in r²SCAN, a cell about twice as large moved 35 shifts at 16 charged defects by a mean 0.02 eV (1.5% of their mean size) and at most 0.08, and 12 shifts at 6 neutral ones by a mean 0.04 eV (6%) and at most 0.15, at a deep defect in silicon. A cutoff of 600 eV with harder PAW files for the light elements moved 20 shifts by a mean 0.01 eV (0.7%). Like atoms' core levels in the perfect cells differ by up to 0.04 eV, and mostly by under 0.01, so a shift of under 0.1 eV means little. Searching 61 defects again, with three times the random moves, found a lower state at 7 of their 183 stable charges (4%).", "notes": ["In our tests on a few gas molecules, the frozen core of this PAW file for S made S 2p shifts about 6% larger than all-electron ΔSCF's in PySCF."], "lines": [{"line": "S 2p", "atom": "S1", "which": "the defect's own S", "neighbours_in_r²SCAN": "1 O at 1.71 Å, 3 Hf at 2.51 to 2.67 Å and 1 Y at 2.71 Å", "Bader_charge_in_r²SCAN_e": -0.14, "against": "the line of S_O(0) in the same crystal", "shift_eV": {"r²SCAN": 2.86, "HSE06": 2.99, "PBEsol": 2.7}, "agreement_between_methods": "The three methods agree on the sign. They span 0.29 eV, or 10% of their mean size.", "parts_in_r²SCAN_eV": {"initial_state": 2.8, "screening": 0.06}, "alignment_and_images_included_in_r²SCAN_eV": 0.16, "reference_sites_in_r²SCAN": [{"neighbours": "5 Hf at 2.37 to 3.18 Å and 8 O at 2.68 to 3.00 Å", "Bader_charge_e": -1.11}]}, {"line": "Y 3d", "atom": "Y2", "which": "the defect's own Y", "neighbours_in_r²SCAN": "6 O at 2.12 to 2.32 Å and 1 S at 2.71 Å", "Bader_charge_in_r²SCAN_e": 2.2, "against": "the line of Y_Hf(-1) in the same crystal", "shift_eV": {"r²SCAN": 0.8, "HSE06": 0.84, "PBEsol": 0.74}, "agreement_between_methods": "The three methods agree on the sign. They span 0.10 eV, or 13% of their mean size.", "parts_in_r²SCAN_eV": {"initial_state": 0.88, "screening": -0.08}, "alignment_and_images_included_in_r²SCAN_eV": 0.46, "reference_sites_in_r²SCAN": [{"neighbours": "7 O at 2.16 to 2.35 Å", "Bader_charge_e": 2.23}]}, {"line": "O 1s", "atom": "O3", "which": "the O whose bonds the defect changes most, or one of several such, which is on or near a site of its own, 1.7 Å from the nearest part of the defect", "neighbours_in_r²SCAN": "1 S at 1.71 Å, 2 Hf at 2.12 to 2.52 Å and 1 Y at 2.23 Å", "Bader_charge_in_r²SCAN_e": -1.2, "against": "the line of O on the same kind of site in the perfect crystal", "shift_eV": {"r²SCAN": 2.07, "HSE06": 2.14, "PBEsol": 1.92}, "shift_from_the_mean_line_of_all_its_sites_eV": {"r²SCAN": 1.83, "HSE06": 1.88, "PBEsol": 1.69}, "agreement_between_methods": "The three methods agree on the sign. They span 0.22 eV, or 11% of their mean size.", "parts_in_r²SCAN_eV": {"initial_state": 2.21, "screening": -0.14}, "alignment_and_images_included_in_r²SCAN_eV": 0.23, "reference_sites_in_r²SCAN": [{"share": 0.5, "neighbours": "4 Hf at 2.14 to 2.25 Å", "Bader_charge_e": -1.35, "shift_from_the_mean_eV": 0.24}, {"is_this_atom's": true, "share": 0.5, "neighbours": "3 Hf at 2.04 to 2.14 Å", "Bader_charge_e": -1.29, "shift_from_the_mean_eV": -0.24}]}], "structure_in_r²SCAN": {"shape": "One S lies between the sites, with 1 O at 1.71 Å, 3 Hf at 2.51 to 2.67 Å and 1 Y at 2.71 Å. One Y lies on a 7-fold site of Hf, with 6 O at 2.12 to 2.32 Å and 1 S at 2.71 Å. A 3-fold site of O is empty, 1.29 Å from the S and 2.31 Å from the Y. Those two atoms are 2.71 Å apart. The empty site of O is of kind 2 of 2, which has 3 Hf at 2.04 to 2.14 Å in the perfect crystal.", "largest_force_eV_per_Å": 0.03, "triplet_above_the_closed_shell_at_this_structure_and_k_point_eV": 3.0, "nearest_and_most_shifted_atoms": {"columns": "atom, x, y and z (Å from the defect's middle), Bader charge (e), and initial-state shift (eV; Hf 4f, O 1s, S 2p and Y 3d) from its own site in the perfect crystal, or for one of the defect's own atoms from its reference", "rows": ["S1 0.672 -0.944 0.252 -0.14 +2.80", "Y2 -0.762 0.905 -1.110 +2.20 +0.88", "O3 0.626 -0.801 -1.455 -1.20 +2.21", "O4 -1.416 2.303 -2.565 -1.35 +0.11", "O5 1.162 1.831 -0.671 -1.31 +0.08", "O6 -1.823 2.326 0.198 -1.36 +0.17", "Hf7 2.004 1.214 1.103 +2.56 +0.25", "O8 -1.763 -0.384 -2.719 -1.37 +0.16", "Hf9 -1.303 -1.622 1.648 +2.57 +0.19", "O10 -2.232 -0.462 0.051 -1.37 +0.20", "O11 -0.257 -0.647 3.198 -1.31 +0.46", "O12 0.478 -2.760 2.012 -1.28 +0.12", "O13 3.137 -0.397 -0.134 -1.33 +0.01", "Hf14 2.401 -1.962 -1.454 +2.61 +0.23", "O15 0.598 2.484 1.862 -1.31 +0.34", "O16 1.123 -3.486 -0.803 -1.29 +0.09", "Hf17 -2.868 -1.905 -1.459 +2.66 +0.30", "Hf18 -0.265 -1.534 -3.691 +2.65 +0.41", "O19 2.989 2.187 2.757 -1.35 +0.31", "O20 -2.229 -3.047 2.814 -1.33 +0.53", "O21 3.872 -3.043 -2.465 -1.34 +0.33"]}, "references": {"S_O(0)": "One S lies 0.70 Å from a 3-fold site of O, with 4 Hf at 2.37 to 3.05 Å and 8 O at 2.68 to 3.00 Å. The site of O that holds S is of kind 2 of 2, which has 3 Hf at 2.04 to 2.14 Å in the perfect crystal.", "Y_Hf(-1)": "One Y lies on a 7-fold site of Hf, with 7 O at 2.16 to 2.35 Å."}, "primitive_cell_Å": ["5.1136 0.0000 -0.0068", "0.0000 5.1816 0.0000", "-0.8647 0.0000 5.2237"], "supercell_matrix": [[-1, 2, -1], [1, 2, 1], [2, -1, -1]], "nearest_image_Å": 12.4}, "run_times": ["r²SCAN relaxation in VASP, with core levels and a triplet's single point, 3 runs (144 atoms): 564 to 783 s each on 16 vCPUs (AMD EPYC).", "r²SCAN relaxation of the perfect cell in VASP, with core levels and Bader charges (144 atoms): 341 s on 16 vCPUs (AMD EPYC).", "r²SCAN single point in VASP, and its Bader charges in critic2, 4 runs (144 atoms): 200 to 348 s each on 16 vCPUs (AMD EPYC, Intel Xeon).", "r²SCAN single points without a core hole and with each, in VASP, from a semilocal warm-up, 4 runs (144 atoms): 305 to 1,145 s each on 16 vCPUs (AMD EPYC, Intel Xeon).", "HSE06 single point without a core hole, in VASP, from a semilocal warm-up, 4 runs (144 atoms): 1,096 to 1,991 s each on 16 vCPUs (Intel Xeon).", "HSE06 single point with a core hole, in VASP, from a semilocal warm-up, 7 runs (144 atoms): 1,254 to 2,087 s each on 16 vCPUs (AMD EPYC, Intel Xeon).", "PBEsol single points without a core hole and with each, in VASP, from a semilocal warm-up, 4 runs (144 atoms): 185 to 970 s each on 16 vCPUs (AMD EPYC, Intel Xeon).", "PBEsol single point without a core hole, in VASP, from a semilocal warm-up (144 atoms): 222 s on 16 vCPUs (AMD EPYC)."]}